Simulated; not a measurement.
{"formula": "V5Cr4Fe", "space_group": "P4/mmm", "property": "electric field gradients and quadrupole couplings", "method": {"name": "r²SCAN", "program": "dft", "known_error": "In our tests on 74 crystals, none a known magnet or with a U, 83 quadrupole couplings lay typically 10% from the measured ones, but small ones can be far off, and in four salts with nearly degenerate d orbitals Fe's Mössbauer splittings were mostly 1.6 to 3 times too large."}, "notes": ["The gradients are for atoms at rest. Vzz is the tensor's principal value of largest size. A coupling is the size of eQVzz/h, for the isotope's tabulated quadrupole moment Q (Stone, IAEA, INDC(NDS)-0833, 2021). A site's number counts its element's sites in the structure's order.", "The gradients are those of the magnetic state, whose order, uneven filling of the orbitals or slight distortion can give a site a gradient or an asymmetry that the structure's symmetry forbids. Where it makes a site's atoms differ, the largest is given. An NQR line leaves out the hyperfine field of that order, which would split it.", "The remaining notes are on the crystal's structure and ground state.", "r²SCAN puts the magnetic metals Cr, Fe and Co too low in energy beside many of their compounds, so one that has been made can seem unstable, most of all where that element is among its competing phases.", "r²SCAN can give a metal moments that are too large, or that the real one lacks, and can choose the wrong order."], "caution": "Some of these results are doubtful; see the notes after them.", "values": {"sites": {"V1": {"Vzz_1e21_V_per_m2": -0.11, "asymmetry": 0.0, "Vzz_axis": "along c", "isotope": "51V", "quadrupole_coupling_size_MHz": 0.144, "highest_NQR_line_MHz": 0.031}, "V2": {"Vzz_1e21_V_per_m2": -0.14, "asymmetry": 0.0, "Vzz_axis": "along c", "isotope": "51V", "quadrupole_coupling_size_MHz": 0.173, "highest_NQR_line_MHz": 0.037}, "V3": {"Vzz_1e21_V_per_m2": 0.76, "asymmetry": 0.0, "Vzz_axis": "along c", "isotope": "51V", "quadrupole_coupling_size_MHz": 0.957, "highest_NQR_line_MHz": 0.205}, "Cr1": {"Vzz_1e21_V_per_m2": 0.39, "asymmetry": 0.0, "isotope": "53Cr", "quadrupole_coupling_size_MHz": 1.4, "highest_NQR_line_MHz": 0.7}, "Cr2": {"Vzz_1e21_V_per_m2": 0.88, "asymmetry": 0.0, "isotope": "53Cr", "quadrupole_coupling_size_MHz": 3.18, "highest_NQR_line_MHz": 1.59}, "Fe": {"Vzz_1e21_V_per_m2": -2.75, "asymmetry": 0.0}}}, "structure": {"cell": {"a": 2.947, "c": 14.618}, "sites": [["V", "1a", 0, 0, 0], ["V", "2g", 0, 0, 0.2003], ["V", "2g", 0, 0, 0.4005], ["Cr", "2h", 0.5, 0.5, 0.1007], ["Cr", "2h", 0.5, 0.5, 0.3024], ["Fe", "1d", 0.5, 0.5, 0.5]], "relaxed_in": "r²SCAN", "starting_structure": "a calculated one from the Open Quantum Materials Database"}, "ground_state": {"method": "r²SCAN", "program": "dft", "energy_above_hull_meV_per_atom": 14, "magnetic_order": "ferrimagnetic"}, "notes_on_the_results": {"notes": ["By Löwdin's projections, V1's d orbitals hold 3.93 electrons, and dxy + dx²−y² − (dxz + dyz)/2 − dz² is +0.01, with z along the axis of Vzz; V2's d orbitals hold 3.93 electrons, and dxy + dx²−y² − (dxz + dyz)/2 − dz² is +0.01, with z along the axis of Vzz; V3's d orbitals hold 3.94 electrons, and dxy + dx²−y² − (dxz + dyz)/2 − dz² is +0.01, with z along the axis of Vzz. These counts move charge from anions to cations, so they compare only between sites with like neighbours, and to about 0.03 electron. A positive imbalance makes Vzz more positive, but uneven p orbitals, which aren't counted, often outweigh it.", "At Cr1, Cr2 and Fe, a coarser mesh of k-points may change the gradient by up to a quarter, or by 0.04 × 10²¹ V/m² where it is small."]}, "run_times": {"this_property": ["r²SCAN single point with electric field gradients, 2 runs (10 atoms, spin-polarised): 55 s (1,350 k-points) and 1.9 min (3,136 k-points) on 16 vCPUs (AMD EPYC).", "r²SCAN single point (10 atoms, 676 k-points, spin-polarised): 2.0 min on 4 vCPUs (AMD EPYC).", "Together these used 53 vCPU-minutes."]}}